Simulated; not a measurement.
{"formula": "LiTlSrCl4", "space_group": "P2_1/m", "property": "spin–orbit splittings at the band edges", "method": {"name": "r²SCAN with spin–orbit coupling", "program": "dft", "known_error": "In our tests on 11 semiconductors with no atom heavier than tellurium, r²SCAN's split-off energies were typically 5% under the measured ones (in Carrier and Wei, arXiv:cond-mat/0403409), while its gaps are usually too narrow, and its spin splittings have had only one test against measurement (Sakano et al., arXiv:1205.3005)."}, "notes": ["The bands, and so the gap, were made self-consistent with spin–orbit coupling, with no atom moved.", "The crystal has an inversion, which with time reversal keeps every level twofold, so no band's spins are split.", "Coordinates of k are in the reciprocal axes of the conventional cell.", "The remaining notes are on the crystal's structure and ground state.", "Without spin–orbit coupling, the gap in r²SCAN+rVV10 of a halide of Tl or Pb is typically about 10% too narrow.", "With spin–orbit coupling a gap in r²SCAN+rVV10 is usually too narrow, so it needn't be nearer the real one than the gap without."], "values": {"r²SCAN_gap_without_the_coupling_eV": 4.89, "r²SCAN_gap_with_the_coupling_eV": 4.52, "valence_top_at": "near k = (0, 0.35, 0.5)", "conduction_bottom_at": "near k = (0.5, 0.37, 0)", "valence_spin_splitting_meV": 0, "valence_spin_splitting_coefficient_α_eV_Å": 0, "conduction_spin_splitting_meV": 0, "conduction_spin_splitting_coefficient_α_eV_Å": 0}, "structure": {"cell": {"a": 6.744, "b": 6.728, "c": 8.623, "beta": 109.21}, "sites": [["Li", "2e", 0.2173, 0.25, 0.3014], ["Tl", "2e", 0.7332, 0.25, 0.9368], ["Sr", "2e", 0.7705, 0.25, 0.4449], ["Cl", "2e", 0.4218, 0.25, 0.1367], ["Cl", "2e", 0.4259, 0.25, 0.5764], ["Cl", "4f", 0.0153, 0.4949, 0.7257]], "relaxed_in": "r²SCAN+rVV10", "starting_structure": "a calculated one from the Alexandria database"}, "ground_state": {"method": "r²SCAN+rVV10", "program": "dft", "energy_above_hull_meV_per_atom": 54, "magnetic_order": "none"}, "notes_on_the_results": {"notes": ["Without the coupling, neither edge is a threefold level that lies clear of the other bands, so no split-off energy is given."]}, "run_times": {"this_property": ["r²SCAN single point, 2 runs (14 atoms): 13 s (24 k-points) and 29 s (96 k-points) on 4 vCPUs (Intel Xeon).", "r²SCAN single point with band energies, 2 runs (14 atoms, 24 k-points): 9 s (bands at 44 k-points) and 14 s (bands at 85 k-points) on 16 vCPUs (Intel Xeon).", "r²SCAN single point with band energies (14 atoms, 24 k-points, bands at 34 k-points): 27 s on 4 vCPUs (Intel Xeon).", "r²SCAN+SOC single point with band energies (14 atoms, 24 k-points, with a search for the band edges over many further k-points): 17 s on 16 vCPUs (Intel Xeon).", "Together these used 15 vCPU-minutes."]}}